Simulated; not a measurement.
{"formula": "Ni2AuIn", "space_group": "I-4m2", "property": "electric field gradients and quadrupole couplings", "method": {"name": "r²SCAN", "program": "our DFT code", "known_error": "These runs use's own PAW data, which differ from the ground state's."}, "notes": ["The gradients are for atoms at rest. Vzz is the tensor's principal value of largest size. A coupling is the size of eQVzz/h, for the isotope's tabulated quadrupole moment Q (Stone, IAEA, INDC(NDS)-0833, 2021). A site's number counts its element's sites in the structure's order.", "Spin–orbit coupling is left out, which can move the gradients at and beside Au and In. In our tests it moved some heavy elements' by next to nothing, and Bi's in Bi₂Se₃ by over half."], "caution": "Some of these results are doubtful; see the notes after them.", "values": {"sites": {"Ni1": {"Vzz_1e21_V_per_m2": 1.74, "asymmetry": 0.0, "isotope": "61Ni", "quadrupole_coupling_size_MHz": 6.82, "highest_NQR_line_MHz": 3.41}, "Ni2": {"Vzz_1e21_V_per_m2": -2.73, "asymmetry": 0.0, "isotope": "61Ni", "quadrupole_coupling_size_MHz": 10.7, "highest_NQR_line_MHz": 5.35}, "Au": {"Vzz_1e21_V_per_m2": 7.6, "asymmetry": 0.0, "Vzz_axis": "along c", "isotope": "197Au", "quadrupole_coupling_size_MHz": 101, "highest_NQR_line_MHz": 50.3}, "In": {"Vzz_1e21_V_per_m2": -0.69, "asymmetry": 0.0, "isotope": "115In", "quadrupole_coupling_size_MHz": 12.9, "highest_NQR_line_MHz": 2.16}}}, "structure": {"cell": {"a": 3.839, "c": 7.847}, "sites": [["Ni", "2a", 0, 0, 0], ["Ni", "2c", 0, 0.5, 0.25], ["Au", "2b", 0, 0, 0.5], ["In", "2d", 0, 0.5, 0.75]], "relaxed_in": "r²SCAN", "starting_structure": "a calculated one from the Alexandria database"}, "ground_state": {"method": "r²SCAN", "program": "our DFT code", "energy_above_hull_meV_per_atom": 108, "magnetic_order": "none"}, "notes_on_the_results": {"notes": ["By Löwdin's projections in our DFT code, Au's d orbitals hold 9.63 electrons, and dxy + dx²−y² − (dxz + dyz)/2 − dz² is +0.03, with z along the axis of Vzz. These counts move charge from anions to cations, so they compare only between sites with like neighbours, and to about 0.03 electron. A positive imbalance makes Vzz more positive, but uneven p orbitals, which aren't counted, often outweigh it.", "The gradient at Au is less sure than the known error says. Those of linear gold(I) were 11 to 38% too small, and those of square-planar gold(III) up to 1.9 mm/s off, most of all where the measured one is near zero.", "The gradient at Ni1 and Ni2 is less sure than the known error says. In our repeats of gradients over 0.3 × 10²¹ V/m² that passed our other checks, our DFT code's and VASP's sizes differed by over a quarter at 17 of 48 sites of Ni, against 4% of the sites of most other elements.", "At Ni1, Ni2 and In, a coarser mesh of k-points may change the gradient by up to a quarter, or by 0.04 × 10²¹ V/m² where it is small.", "The remaining notes are on the crystal's structure and ground state.", "Another structure of this formula, one from the Materials Project in space group Fm-3m, lies 44 meV per atom below the crystal."]}, "run_times": {"this_property": ["Our DFT code, r²SCAN single point with electric field gradients (4 atoms, 18,000 k-points): 2.3 min on 4 vCPUs (Intel Xeon).", "Our DFT code, r²SCAN single point with electric field gradients on a coarser k-mesh as a check (4 atoms, 6,615 k-points): 26 s on 4 vCPUs (Intel Xeon).", "Our DFT code, r²SCAN single point (4 atoms, 3,456 k-points): 63 s on 4 vCPUs (Intel Xeon).", "Together these used 15 vCPU-minutes."]}}